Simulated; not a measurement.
{"formula": "TaNb12Ir3", "space_group": "Pmmm", "property": "electric field gradients and quadrupole couplings", "method": {"name": "r²SCAN", "program": "dft", "known_error": "These runs use's own PAW data, which differ from the ground state's."}, "notes": ["The gradients are for atoms at rest. Vzz is the tensor's principal value of largest size. A coupling is the size of eQVzz/h, for the isotope's tabulated quadrupole moment Q (Stone, IAEA, INDC(NDS)-0833, 2021). A site's number counts its element's sites in the structure's order.", "Spin–orbit coupling is left out, which can move the gradients at and beside Ta and Ir. In our tests it moved some heavy elements' by next to nothing, and Bi's in Bi₂Se₃ by over half."], "caution": "Some of these results are doubtful; see the notes after them.", "structure": {"cell": {"a": 5.167, "b": 5.179, "c": 10.39}, "sites": [["Ta", "1a", 0, 0, 0], ["Nb", "2k", 0.2532, 0.5, 0], ["Nb", "2l", 0.25, 0.5, 0.5], ["Nb", "2s", 0.5, 0, 0.131], ["Nb", "2s", 0.5, 0, 0.379], ["Nb", "4u", 0, 0.2512, 0.2521], ["Ir", "1c", 0, 0, 0.5], ["Ir", "2t", 0.5, 0.5, 0.2528]], "relaxed_in": "r²SCAN", "starting_structure": "a guess, made by putting other elements into another crystal's structure, and relaxing or resizing it with learned potentials"}, "values": {"sites": {"Ta": {"Vzz_1e21_V_per_m2": 4.24, "asymmetry": 0.63, "isotope": "181Ta", "quadrupole_coupling_size_MHz": 325, "highest_NQR_line_MHz": 66.8}, "Nb1": {"Vzz_1e21_V_per_m2": 14.5, "asymmetry": 0.03, "isotope": "93Nb", "quadrupole_coupling_size_MHz": 112, "highest_NQR_line_MHz": 18.7}, "Nb2": {"Vzz_1e21_V_per_m2": 7.41, "asymmetry": 0.02, "isotope": "93Nb", "quadrupole_coupling_size_MHz": 57.3, "highest_NQR_line_MHz": 9.56}, "Nb3": {"Vzz_1e21_V_per_m2": 8.69, "asymmetry": 0.1, "isotope": "93Nb", "quadrupole_coupling_size_MHz": 67.3, "highest_NQR_line_MHz": 11.2}, "Nb4": {"Vzz_1e21_V_per_m2": 11.4, "asymmetry": 0.05, "isotope": "93Nb", "quadrupole_coupling_size_MHz": 88.3, "highest_NQR_line_MHz": 14.7}, "Nb5": {"Vzz_1e21_V_per_m2": 9.88, "asymmetry": 0.09, "isotope": "93Nb", "quadrupole_coupling_size_MHz": 76.5, "highest_NQR_line_MHz": 12.7}, "Ir1": {"Vzz_1e21_V_per_m2": 2.56, "asymmetry": 0.4, "Vzz_axis": "along b", "isotope": "191Ir", "quadrupole_coupling_size_MHz": 50.4, "highest_NQR_line_MHz": 25.9}, "Ir2": {"Vzz_1e21_V_per_m2": -1.01, "asymmetry": 0.12, "Vzz_axis": "along b", "isotope": "191Ir", "quadrupole_coupling_size_MHz": 20.0, "highest_NQR_line_MHz": 10.0}}}, "ground_state": {"method": "r²SCAN", "program": "dft", "energy_above_hull_meV_per_atom": 6, "magnetic_order": "none"}, "notes_on_the_results": {"notes": ["At Ir1, a coarser mesh of k-points changes the gradient by 8%.", "At Ir2, a coarser mesh of k-points changes the gradient by 16%.", "By Löwdin's projections in the DFT code, Ir1's d orbitals hold 7.81 electrons, and dxy + dx²−y² − (dxz + dyz)/2 − dz² is +0.01, with z along the axis of Vzz; Ir2's d orbitals hold 7.78 electrons, and dxy + dx²−y² − (dxz + dyz)/2 − dz² is 0.00, with z along the axis of Vzz. These counts move charge from anions to cations, so they compare only between sites with like neighbours, and to about 0.03 electron. A positive imbalance makes Vzz more positive, but uneven p orbitals, which aren't counted, often outweigh it.", "The gradient at Ir1 and Ir2 is less sure than the known error says.", "At Ta, Nb1, Nb2, Nb3, Nb4 and Nb5, a coarser mesh of k-points may change the gradient by up to a quarter, or by 0.04 × 10²¹ V/m² where it is small."]}, "run_times": {"this_property": ["r²SCAN single point with electric field gradients (16 atoms, 648 k-points): 5.5 min on 4 vCPUs (Intel Xeon).", "r²SCAN single point with electric field gradients on a coarser k-mesh as a check (16 atoms, 320 k-points): 2.7 min on 4 vCPUs (Intel Xeon).", "r²SCAN single point (16 atoms, 320 k-points): 22 s on 16 vCPUs (AMD EPYC).", "Together these used 38 vCPU-minutes."]}}